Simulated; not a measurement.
{"formula": "La", "space_group": "P6_3/mmc", "property": "dilute substitutional solute", "of": {"solute": "Zr"}, "method": {"name": "r²SCAN supercell, relaxed in a fixed cell and corrected for its strain", "program": "dft", "known_error": "In pure non-magnetic metals, plain r²SCAN missed 22 measured heats of solution by 0.13 eV on average and up to 0.5, 32 changes of volume by 0.6 Å³ and up to 3.8, with transition metals' the worst, and 18 bindings with a vacancy by 0.07 eV and up to 0.2, and all three heats at saturation were 0.3 to 0.7 eV too high."}, "notes": ["Those differ slightly, which adds to the error of any difference between the runs, and can by itself fail a check.", "One atom of Zr took the place of one of La in a supercell of 48 atoms that repeats every 12.0 Å, and the atoms were relaxed in the fixed cell. Each of two unlike sites was calculated.", "An element's sites are numbered in the order in which the structure lists them."], "structure": {"cell": {"a": 3.782, "c": 12.036}, "sites": [["La", "2a", 0, 0, 0], ["La", "2c", "1/3", "2/3", 0.25]], "relaxed_in": "r²SCAN", "starting_structure": "a measured one from the Crystallography Open Database"}, "values": {"heat_of_solution_from_its_element_eV": null, "heat_of_solution_at_saturation_eV": null, "change_of_volume_Å3_per_solute_atom": null, "strongest_binding_with_a_neighbouring_vacancy_eV": null}, "ground_state": {"method": "r²SCAN", "program": "dft", "energy_above_hull_meV_per_atom": 0, "magnetic_order": "none"}, "notes_on_the_results": {"notes": ["With a lone vacancy of La1, a check fails. One La lies 9.7 Å away, about as far as the supercell reaches, yet its bond to one La, which is 8.9 Å from the defect, goes from 3.78 to 3.51 Å. So the distortion may be that of the defect and its copies together, and a lone one's may differ. The crystal itself has a lower form, into which the defect lets it relax. With the atom put back, the supercell of 48 atoms relaxes to 5 meV per atom under the crystal, or 0.24 eV in all. There La has moved furthest, by 0.30 Å, and to within 0.1 Å the space group is P6_3/m. In a metal, so small a gain may come from the sampling of k-points. So any figure below for the binding energy is only as calculated, and doesn't count as a value.", "The cell has moments, which the pure crystal lacks, and would swell markedly, though the solute's nearest atoms move inwards. So the whole cell has probably taken a magnetic state, whose gain in energy then counts in the heat. The numbers below are only as calculated, and none counts as a value.", "Its heat of solution on La2 is −0.62 eV, counted from ω-Zr (space group P6/mmm, lower in r²SCAN than its usual form), so dissolving it gives off heat. The heat would be 0.75 eV on La1. None of the compounds of Zr that were calculated would form first, so the heat at saturation is the same.", "With the Zr on La2, relaxing moves the nearest atoms: 12 La by 0.11 Å inwards on average. The Zr stays on the site, and as nearest neighbours has 12 La at 3.58 to 3.70 Å. By the cell's stress and the host's bulk modulus, each atom of Zr would swell the crystal by 25.7 Å³, or 69% of a mean atom's volume. For the fixed cell's strain, 0.02 eV has been taken off its energy there. For a large misfit, larger cells changed the heats by up to 0.2 eV in our three tests, and may change them by more. The Zr has a moment of 0.31 μB. A real solute's may fluctuate or be screened, which this calculation can't show, and its size and heat depend on it. The cell has a net moment of 0.34 μB, along the solute's. The host's largest moments, up to 0.12 μB, are on 3 La at 6.4 Å, 3 La at 6.5 Å, 3 La at 7.4 Å, 2 La at 7.6 Å and 3 La at 8.3 Å from the solute's site.", "On La1 the Zr would change the volume by −19.5 Å³, has next to no moment, and has 12 La at 3.58 to 3.67 Å.", "Its binding energy with a vacancy of La1 at 3.72 Å is −0.54 eV, so they repel. There the Zr, which is on La2, moves 0.26 Å away from the empty site. With other neighbours it is −1.10 eV for La2 at 3.78 Å. Each is counted from the solute and the vacancy in cells of their own, with every cell corrected for its strain. A lone vacancy takes 1.43 eV on La2 and 1.52 eV on La1. The binding of −0.54 eV is counted from cells with net moments of 0.4 μB for the pair, 0.0 for the lone vacancy and 0.3 for the lone Zr, which the real crystal may lack.", "No site between the atoms was calculated. Each cell was relaxed again after the Zr, or a lone vacancy's neighbour, had been pushed 0.3 Å off its place, so that no symmetry could hold it. That lowered the cell's energy by 1.05 eV for the lone Zr on La2, 0.24 eV for the lone vacancy of La1 and 0.34 eV for the lone vacancy of La2, and the results above are for those forms. That relaxation also gained 0.76 eV for the pair with a vacancy of La2 at 3.78 Å, but a later run or check failed there, so the results above leave that out. A lower form may still have been missed. Zero-point motion and the entropy of vibrations are left out."]}, "run_times": {"this_property": ["Choice of a supercell: 3 s on 16 vCPUs (Intel Xeon).", "r²SCAN single point, 3 runs (4 atoms, 1,500 k-points): 8 to 15 s each on 4 vCPUs (AMD EPYC), summing to 37 s.", "r²SCAN single point, 2 runs (47 atoms, 5×5×5 k-mesh): 2.0 to 3.0 min each on 16 vCPUs (AMD EPYC).", "r²SCAN relaxation in a fixed cell, 17 runs (12 k-points): from 25 s (48 atoms, 4 steps) to 49 min (47 atoms, spin-polarised, 11 steps) on 16 vCPUs (AMD EPYC), summing to 3.0 h.", "r²SCAN single point, 9 runs: from 93 s (48 atoms, 5×5×5 k-mesh) to 31 min (47 atoms, 12 k-points, spin-polarised) on 16 vCPUs (AMD EPYC), summing to 2.1 h.", "r²SCAN single point, 3 runs (5×5×5 k-mesh, spin-polarised): from 24 min (48 atoms) to 65 min (47 atoms) on 32 vCPUs (AMD EPYC), summing to 2.0 h.", "r²SCAN single point, 6 runs (5×5×5 k-mesh): from 51 min (48 atoms) to 69 min (47 atoms) on 16 vCPUs (AMD EPYC), summing to 5.7 h.", "r²SCAN relaxation in a fixed cell, 8 runs (12 k-points): from 34 s (48 atoms, 3 steps) to 6.5 min (47 atoms, 12 steps) on 16 vCPUs (AMD EPYC), summing to 26 min.", "r²SCAN single point, unfinished (47 atoms, 5×5×5 k-mesh, spin-polarised): 5.0 h on 32 vCPUs (AMD EPYC).", "Together these used 406 vCPU-hours.", "Its runs, timed or not, include those on the perfect crystal, but not any shared ones behind its elements' energies and its competing phases."]}}